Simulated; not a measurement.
{"fragment": "P", "formula": "P", "face": "IrAl(110)", "about": "Part of a network of reactions for the thermal atomic layer deposition of IrAl on itself. The slab was cut from the crystal at rev-vdW-DF2's lattice (a = 3.006 Å), and is 6.5 Å thick, with its lowest 50% of atoms held and Al and Ir outermost. In rev-vdW-DF2 it had the lowest surface energy, by only 1 to 3%, of 8 endings of 5 low-index faces that aren't polar, each in its smallest cell, at chemical potentials midway between those of the film's equilibria with its two neighbouring solids. In rev-vdW-DF2's tests of this slab with Cl, CO and an adatom, a finer k-mesh than the energies' moved an energy of adsorption by up to 0.04 eV (2.2%), a wider cell (where the site was the same) by 0.02 eV (1.0%), and more held layers by 0.08 eV (4.1%), where the percentages are of those energies' mean size.", "method": "Plane-wave PAW DFT. rev-vdW-DF2 made the structures and vibrations, from starts that learned potentials proposed, and r²SCAN+rVV10, optB88-vdW and RPBE are single points on those structures. optB88-vdW is close kin to rev-vdW-DF2, so their agreement shows little, and RPBE has no dispersion, so it binds large fragments too weakly. A star marks what is adsorbed. Each fragment is alone in its cell on a clean face, where a film that grows is crowded and rough. Energies are electronic, with no zero-point energy unless they say so. The slab is Al32Ir32, with its lowest 32 atoms held, in a cell of 1.02 nm² by 22.5 Å, with a dipole correction. Its k-mesh is 2×2 shifted for structures and 3×3 for energies, which are extrapolated from a Gaussian smearing of 0.2 eV. Each energy had a search for lower electronic states. rev-vdW-DF2's also tested for a magnet, and the other methods have spin only where it found one. Free molecules and solids were relaxed in rev-vdW-DF2 too, in cells and meshes of their own, and each method has one cutoff for them and the slab. Atoms count as bonded within 1.22 times the sum of their covalent radii plus 0.1 Å, and hollows of different stacking aren't told apart. Wavenumbers are with the slab held still, so by the reduced mass the stretch of a bond to one of its atoms is too low, by up to about half where that atom is much the lighter.", "search": "The learned potential PET-MAD relaxed 32 starts, which were made by docking it at random sites. Another learned potential relaxed 48 more starts. DFT relaxed 2 of the proposed structures.", "known_errors": ["Against 9 binding energies of H, O and small molecules on Ru, Rh and Ir, derived from measurements, the mean absolute error was 0.33 eV (29% of the mean size) in rev-vdW-DF2, 0.49 (43%) in r²SCAN+rVV10, 0.33 (29%) in optB88-vdW and 0.29 (25%) in RPBE. In rev-vdW-DF2, all of them were too strong. RPBE's error is mostly that of NH₃ and two alkanes, which it binds too weakly or not at all. In rev-vdW-DF2, 7 differences between them of over 0.2 eV (0.61 on average) were 25% off, and 100% had the right sign. So rev-vdW-DF2 missed our pass mark (0.2 eV and 25%, with differences under 50% off and 85% right in sign). Trends between faces are barely tested. No measured case had a halogen, a precursor or a large ligand, or was on Mo or a compound.", "No measured case had B, Si, P, a bare cluster or a C–C scission, and the error in an energy of formation grows with each atom.", "A random 75 early fragments were searched again, about three times as hard and from another seed. In rev-vdW-DF2 that found a state over 0.1 eV lower (3% of a mean formation energy) in 6 of them, by at most 0.8 eV. The larger ones among them had had about 50 to 65 starts on PET-MAD, where later ones have 112."], "formation_energy_eV": {"reaction": "PH3(g) → P* + 1.5 H2(g)", "rev-vdW-DF2": -1.35, "r²SCAN+rVV10": -1.45, "optB88-vdW": -1.25, "RPBE": -1.02, "range": "0.43 eV, 34% of their mean size (0.20 eV without RPBE)", "signs": "agree"}, "in_rev-vdW-DF2": {"bonded": "P to 2 Al and 2 Ir", "bonds_to_the_slab_Å": {"P1–Ir(s)": [2.29, 2.29], "P1–Al(s)": [2.81, 2.83]}, "bader_charge_e": -0.07, "work_function_eV": {"clean": 5.22, "with_it": 5.16}, "d_band_centre_of_the_bonded_atoms_when_clean_eV": -1.69, "largest_move_of_a_slab_atom_Å": 0.14, "wavenumbers_cm-1": "76 248 365", "poses_and_their_eV_above_it_on_the_structures_mesh": [["P to 2 Al and 2 Ir", 0.0], ["P to 2 Al and 2 Ir", 0.27]], "structure_Å": "P1 0.00 0.00 1.65; Al(s) 1.82 -1.29 -0.06; Al(s) -1.84 1.30 -0.06; Ir(s) 0.84 1.20 -0.11; Ir(s) -0.86 -1.19 -0.11"}, "run_times": ["a search for a fragment's poses with the learned potential PET-MAD (65 atoms): 38 s on 16 vCPUs (AMD EPYC).", "relaxations with a learned potential, and not DFT (65 atoms): 8 s on one shared H100.", "rev-vdW-DF2 relaxation of a slab, 3 runs (64 to 65 atoms): 18 to 109 s each on 16 vCPUs (AMD EPYC, Intel Xeon).", "rev-vdW-DF2 single point on a slab, with a search for lower electronic states, 3 runs (64 to 65 atoms): 18 to 173 s each on 16 vCPUs (AMD EPYC).", "r²SCAN+rVV10 single point on a slab, with a search for lower electronic states, 2 runs (64 to 65 atoms): 67 to 113 s each on 16 vCPUs (AMD EPYC).", "optB88-vdW single point on a slab, with a search for lower electronic states, 2 runs (64 to 65 atoms): 24 to 27 s each on 16 vCPUs (AMD EPYC).", "RPBE single point on a slab, with a search for lower electronic states, 2 runs (64 to 65 atoms): 18 to 27 s each on 16 vCPUs (AMD EPYC, Intel Xeon).", "rev-vdW-DF2 force constants of an adsorbate by finite differences in the DFT code (65 atoms): 107 s on 16 vCPUs (AMD EPYC)."]}